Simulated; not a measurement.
{"formula": "CuCd3Cl8", "space_group": "C2/m", "property": "Bader charges", "method": {"name": "r²SCAN+U+rVV10 (U = 3 eV on Cu), with Bader's analysis of the density", "program": "our DFT code", "known_error": "In our tests on over 100 crystals, our DFT code's and VASP's mean charges of an element differed by 0.01 e in the median, and by about 0.3 e at most, in perchlorates, where our DFT code's match a calculation with all the electrons."}, "notes": ["A Bader charge is not an oxidation state: in a salt it's usually smaller, and in an alloy it also counts how the atoms share the space.", "Our own script averages the atoms' charges, and gives any maximum of the density on a bond between two like atoms of a non-metal or metalloid to those atoms.", "The remaining notes are on the crystal's structure and ground state.", "In our tests on five chlorides and bromides, the gap in r²SCAN with a U was up to 1.5 eV too narrow.", "r²SCAN+U+rVV10 can choose the wrong magnetic order, or give one to a crystal that really has none."], "values": {"mean_charges_e": {"Cu": 1.05, "Cd": 1.21, "Cl": -0.59}, "mean_basin_volumes_Å3": {"Cu": 10.8, "Cd": 15.7, "Cl": 28.1}}, "structure": {"cell": {"a": 12.898, "b": 7.591, "c": 7.317, "beta": 127.51}, "sites": [["Cu", "2a", 0, 0, 0], ["Cd", "2b", 0, 0.5, 0], ["Cd", "4e", 0.25, 0.25, 0], ["Cl", "4i", 0.2239, 0, 0.2321], ["Cl", "4i", 0.2448, 0, 0.7505], ["Cl", "8j", -0.0026, 0.2442, 0.7551]], "relaxed_in": "r²SCAN+U+rVV10 (U = 3 eV on Cu)", "starting_structure": "a calculated one from the Alexandria database"}, "ground_state": {"method": "r²SCAN+U+rVV10", "program": "our DFT code", "energy_above_hull_meV_per_atom": 28, "magnetic_order": "antiferromagnetic"}, "run_times": {"this_property": ["Our DFT code, r²SCAN+U+rVV10 single point with Bader charges (24 atoms, 72 k-points, spin-polarised): 23 s on 16 vCPUs (AMD EPYC)."]}}